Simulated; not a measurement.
{"material": "amorphous SiO₂/largely crystalline HfO₂ with an oxide layer of 75% Ta and 25% Gd", "family": "dipole layers between amorphous silica and largely crystalline hafnia", "design": {"dopant": "Gd", "codopant": "Ta", "share": 75}, "added_cations_1e14_per_cm2": {"Gd": 1.81, "Ta": 5.44}, "method": "Learned potentials made this structure. NEP89 quenched the two films, and PET-MAD relaxed them, and then, with every mass set to 25 u, melted the middle of the stack at 5000 K, held it at 3200 K for 4.5 ps, cooled it to 1400 K in 9 ps and then to 100 K, and relaxed it. r²SCAN in VASP at 420 eV (PAW, Γ point, dipole correction) then relaxed it for up to 12 steps, towards 0.12 eV/Å. Atoms tagged 0 stayed where the potentials put them, and those tagged 2 moved as one body. A threshold shift is the vacuum step of a blank, which is the same stack with a layer of HfO₂, less this stack's. The learned potential is poor for open 4f shells, so it melted Y in place of Gd, and only the DFT relaxation tells the two apart. There Gd is trivalent, with its 4f electrons held in the core, so their levels are left out of the gap. Our DFT code has no PAW file of Eu, Gd or Yb with 4f in the core, so VASP calculated these cells. The undoped ones are our DFT code's.", "check_against_measurements": "This method missed its check: for six elements, differences between mean shifts were 0.32 V off, where 0.25 was allowed and predicting no change gives 0.44. That supports a large change's direction, and not its size. The other quantities are unchecked. Measured with Gd alone, in other stacks: about −0.35 V from a cap of unknown dose, though +0.11 V without the gate's silicon overlayer (Caraveo-Frescas et al., Applied Physics Letters, 2012).", "limits": "There is no silicon channel, gate metal or fixed charge, and the layer was put at the interface by hand. The potentials have no explicit long-range electrostatics. PET-MAD's energies favour large dipoles more than r²SCAN's do, so it probably exaggerates differences between layers. The slab's free faces can set its gap. The melt's height is fixed by an assumed volume for each oxide, which the added thickness mostly repeats.", "note": "This is one small glass. Its step scatters from glass to glass by 0.6 to 1.2 V, depending on the layer, so only the mean of many is a prediction. A state's shares are of its weight inside VASP's PAW spheres, and another division would give other shares.", "zero_of_the_shifts": "The blank only adds HfO₂ to HfO₂, which should shift nothing, yet its vacuum step lies 0.26 ± 0.05 V from that of the stack with no layer, for an unknown cause. So the zero of these shifts is unsure by about that much, and those from the blank were mostly more negative than the measured ones. This layer's mean shift is negative from the blank and positive from the stack with no layer, so the calculation doesn't show which way it moves a threshold.", "threshold_shift_of_all_cells_V": {"mean": -0.2, "standard_error": 0.069, "cells": 125, "mean_from_the_stack_with_no_layer": 0.067}, "r2SCAN": {"vacuum_step_hafnia_less_silica_eV": -0.062, "slab_gap_eV": 3.667, "highest_filled_state_shares": {"O": 0.95, "Si": 0.0, "Hf": 0.02, "Ta": 0.02, "Gd": 0.01}, "lowest_empty_state_shares": {"O": 0.14, "Si": 0.0, "Hf": 0.12, "Ta": 0.74, "Gd": 0.0}, "threshold_shift_V": -0.906, "largest_force_left_eV_per_angstrom": 0.097, "dopants": {"Gd": {"effective_coordination_number": 5.15, "oxygen_bond_angstrom": 2.276, "share_of_its_oxygens_on_Si": 0.36, "share_of_its_oxygens_on_Hf": 0.55}, "Ta": {"effective_coordination_number": 5.22, "oxygen_bond_angstrom": 1.965, "share_of_its_oxygens_on_Si": 0.11, "share_of_its_oxygens_on_Hf": 0.67}}, "Si_O_Si_bridges": 45, "oxygens_on_one_Si": 6, "O_O_bonds": 0}, "structure_from_the_learned_potentials": {"cell_angstrom": [10.5, 10.5, 30.0], "elements": "O O O Si O O Si O O Si Si Si O O Si Si O Si O Si O Si Si Si O O Si O Si O O O Si Si O O Si O O Si O O Si O O O O O O O O O O Si O Si Si O O Si O O O O O O O O Si O O O O Hf Hf O O O O O O O O Hf Hf O O Hf O O O Hf O O O O Hf Hf O O O O Hf O Hf O O O Hf O Hf Hf O O O O O Hf Hf Hf O O O Hf Hf O O Hf O Hf O O O Hf O Hf O O O O Hf O Hf O O Ta O O O O O O O O Ta O O O Gd Ta Ta O O O O O Ta Ta Gd O", "tags": "01101111001111000100001000001101110101111011110100001100111001111000101021211221222121121211111111222211122221221211122112212211122222112112221111111111111111111111111111", "positions_angstrom": [[9.99, 1.163, 5.569], [6.891, 1.063, 11.101], [3.422, 8.513, 13.437], [6.334, 0.602, 7.358], [10.364, 8.27, 9.515], [7.236, 5.112, 12.58], [7.94, 3.744, 12.047], [0.045, 8.754, 12.216], [8.33, 4.993, 8.061], [7.31, 4.896, 9.325], [1.094, 2.635, 9.099], [4.673, 8.755, 10.11], [8.79, 9.937, 10.559], [0.918, 5.553, 10.467], [10.016, 8.405, 7.949], [2.273, 7.023, 7.179], [2.165, 5.665, 6.281], [7.007, 6.548, 11.869], [5.89, 4.426, 8.645], [10.462, 2.546, 6.358], [2.137, 4.033, 8.35], [7.879, 7.685, 6.135], [3.164, 4.405, 12.315], [8.198, 4.75, 6.444], [9.816, 9.944, 7.448], [5.176, 10.099, 6.806], [4.969, 8.501, 7.028], [7.59, 0.715, 6.34], [6.836, 1.062, 12.736], [7.008, 6.247, 10.237], [8.616, 7.689, 7.573], [5.538, 4.077, 19.308], [0.351, 4.457, 11.673], [10.27, 9.338, 10.736], [2.608, 6.528, 8.704], [7.733, 3.761, 10.405], [9.007, 10.452, 6.123], [7.341, 2.586, 12.99], [1.638, 3.985, 12.55], [7.237, 10.246, 10.286], [3.416, 1.077, 14.788], [3.49, 7.952, 6.584], [4.086, 7.334, 12.61], [8.196, 7.553, 12.263], [0.431, 3.226, 10.376], [2.78, 1.019, 12.136], [8.546, 9.016, 5.372], [9.516, 3.731, 12.258], [6.987, 0.029, 8.724], [0.841, 7.789, 7.228], [8.214, 6.169, 5.602], [1.482, 3.083, 5.997], [3.958, 7.6, 10.986], [3.832, 1.598, 13.283], [6.249, 7.796, 6.29], [5.566, 3.624, 7.246], [2.282, 5.296, 9.673], [2.138, 7.517, 19.065], [2.334, 1.659, 9.436], [2.477, 4.132, 6.765], [10.492, 2.224, 7.94], [7.528, 10.325, 13.448], [6.148, 9.104, 10.718], [3.671, 10.043, 10.106], [3.537, 5.841, 12.936], [5.664, 2.043, 7.559], [4.088, 3.887, 6.618], [4.992, 8.235, 8.617], [2.473, 0.506, 10.617], [6.736, 4.058, 6.198], [3.362, 4.604, 10.655], [9.41, 3.754, 6.014], [3.535, 0.459, 22.615], [8.892, 0.506, 20.478], [2.122, 5.716, 23.099], [4.51, 5.648, 17.542], [2.295, 9.257, 20.943], [8.743, 2.217, 24.579], [8.745, 9.213, 24.58], [2.253, 3.981, 19.018], [1.007, 0.466, 22.814], [6.258, 3.968, 22.815], [0.686, 9.217, 24.626], [3.551, 7.499, 20.528], [10.039, 0.466, 24.206], [0.36, 0.591, 14.952], [4.923, 7.362, 15.522], [2.124, 9.216, 23.1], [4.853, 9.207, 20.795], [8.744, 5.718, 24.582], [5.997, 10.011, 16.097], [8.99, 3.975, 20.537], [7.664, 2.213, 21.015], [10.468, 5.874, 12.711], [7.735, 5.628, 20.937], [4.816, 2.133, 20.547], [9.862, 8.035, 16.493], [6.207, 2.132, 19.048], [8.787, 7.46, 22.622], [3.493, 9.214, 24.573], [8.787, 0.461, 22.623], [0.685, 2.217, 24.627], [4.568, 0.573, 16.614], [4.927, 6.018, 20.428], [0.952, 5.804, 18.462], [6.259, 0.468, 22.814], [3.534, 3.963, 22.616], [1.006, 3.966, 22.811], [4.787, 7.466, 24.201], [10.174, 5.763, 20.23], [7.375, 9.217, 23.107], [2.122, 2.217, 23.099], [8.839, 9.744, 16.507], [5.933, 2.216, 24.628], [3.327, 9.304, 16.592], [7.419, 0.406, 19.071], [10.151, 0.575, 18.82], [4.786, 0.465, 24.2], [10.039, 3.965, 24.205], [0.963, 9.292, 19.18], [2.373, 2.283, 20.916], [1.008, 7.465, 22.813], [6.26, 7.468, 22.816], [3.749, 4.072, 20.493], [4.787, 3.966, 24.2], [5.934, 5.716, 24.628], [9.028, 2.492, 16.377], [6.248, 9.232, 19.369], [7.301, 7.441, 19.025], [7.374, 2.217, 23.106], [3.492, 2.214, 24.57], [3.494, 5.717, 24.571], [0.687, 5.715, 24.626], [10.039, 7.465, 24.205], [5.52, 2.204, 17.213], [8.881, 7.368, 20.402], [3.536, 7.462, 22.615], [10.042, 9.184, 20.598], [7.578, 9.2, 20.963], [8.784, 3.964, 22.623], [7.374, 5.717, 23.108], [5.933, 9.218, 24.627], [3.667, 0.453, 20.508], [4.835, 7.83, 18.569], [2.053, 6.491, 16.786], [10.121, 0.759, 16.582], [0.518, 7.987, 14.779], [10.314, 3.882, 18.621], [2.503, 5.712, 21.019], [8.552, 7.464, 14.916], [2.178, 0.555, 19.131], [7.992, 3.307, 18.852], [10.123, 7.665, 18.532], [0.983, 10.39, 10.558], [9.803, 7.42, 13.357], [5.757, 7.241, 12.723], [4.857, 0.231, 18.734], [7.272, 5.197, 17.384], [2.043, 9.641, 14.775], [3.741, 7.396, 16.889], [8.846, 4.111, 17.302], [1.072, 1.937, 17.304], [10.248, 2.275, 20.614], [4.008, 3.2, 12.987], [9.97, 5.671, 16.928], [5.262, 0.922, 13.092], [1.136, 2.274, 19.194], [5.922, 5.871, 18.681], [6.67, 8.675, 14.584], [0.777, 9.5, 17.042]]}, "structure_after_r2SCAN": {"cell_angstrom": [10.5, 10.5, 30.0], "elements": "O O O Si O O Si O O Si Si Si O O Si Si O Si O Si O Si Si Si O O Si O Si O O O Si Si O O Si O O Si O O Si O O O O O O O O O O Si O Si Si O O Si O O O O O O O O Si O O O O Hf Hf O O O O O O O O Hf Hf O O Hf O O O Hf O O O O Hf Hf O O O O Hf O Hf O O O Hf O Hf Hf O O O O O Hf Hf Hf O O O Hf Hf O O Hf O Hf O O O Hf O Hf O O O O Hf O Hf O O Ta O O O O O O O O Ta O O O Gd Ta Ta O O O O O Ta Ta Gd O", "tags": "01101111001111000100001000001101110101111011110100001100111001111000101021211221222121121211111111222211122221221211122112212211122222112112221111111111111111111111111111", "positions_angstrom": [[9.99, 1.163, 5.569], [6.846, 1.138, 11.045], [3.474, 8.567, 13.311], [6.334, 0.602, 7.358], [10.332, 8.294, 9.515], [7.394, 5.191, 12.555], [7.997, 3.773, 12.037], [0.142, 8.802, 12.139], [8.33, 4.993, 8.061], [7.31, 4.896, 9.325], [1.131, 2.615, 9.066], [4.697, 8.753, 10.105], [8.81, 10.041, 10.55], [0.898, 5.48, 10.402], [10.016, 8.405, 7.949], [2.273, 7.023, 7.179], [2.165, 5.665, 6.281], [7.08, 6.593, 11.806], [5.89, 4.426, 8.645], [10.462, 2.546, 6.358], [2.137, 4.033, 8.35], [7.879, 7.685, 6.135], [3.229, 4.442, 12.282], [8.198, 4.75, 6.444], [9.816, 9.944, 7.448], [5.176, 10.099, 6.806], [4.969, 8.501, 7.028], [7.59, 0.715, 6.34], [6.838, 1.132, 12.682], [6.99, 6.253, 10.195], [8.616, 7.689, 7.573], [5.653, 4.189, 19.008], [0.397, 4.391, 11.651], [10.28, 9.41, 10.694], [2.608, 6.528, 8.704], [7.771, 3.782, 10.401], [9.007, 10.452, 6.123], [7.309, 2.655, 12.962], [1.712, 3.998, 12.53], [7.244, 10.294, 10.287], [3.365, 1.162, 14.649], [3.49, 7.952, 6.584], [4.174, 7.346, 12.585], [8.284, 7.625, 12.054], [0.525, 3.137, 10.396], [2.831, 1.052, 12.004], [8.546, 9.016, 5.372], [9.571, 3.64, 12.235], [6.987, 0.029, 8.724], [0.841, 7.789, 7.228], [8.214, 6.169, 5.602], [1.482, 3.083, 5.997], [4.016, 7.568, 10.954], [3.855, 1.637, 13.168], [6.249, 7.796, 6.29], [5.566, 3.624, 7.246], [2.291, 5.29, 9.654], [2.259, 7.661, 18.623], [2.399, 1.646, 9.3], [2.477, 4.132, 6.765], [10.492, 2.224, 7.94], [7.594, 10.406, 13.333], [6.156, 9.152, 10.723], [3.67, 10.013, 10.028], [3.618, 5.858, 12.93], [5.664, 2.043, 7.559], [4.088, 3.887, 6.618], [4.992, 8.235, 8.617], [2.501, 0.514, 10.503], [6.736, 4.058, 6.198], [3.399, 4.65, 10.626], [9.41, 3.754, 6.014], [3.565, 0.584, 22.172], [8.922, 0.626, 20.071], [2.153, 5.84, 22.657], [4.581, 5.726, 17.318], [2.337, 9.378, 20.514], [8.773, 2.342, 24.137], [8.775, 9.338, 24.138], [2.315, 4.062, 18.601], [1.038, 0.591, 22.372], [6.289, 4.092, 22.372], [0.716, 9.342, 24.184], [3.636, 7.638, 20.113], [10.069, 0.59, 23.764], [0.272, 0.645, 14.557], [4.979, 7.416, 15.263], [2.154, 9.34, 22.658], [4.906, 9.334, 20.4], [8.774, 5.842, 24.139], [6.026, 10.026, 16.101], [9.036, 4.096, 20.121], [7.681, 2.331, 20.593], [10.485, 5.81, 12.611], [7.736, 5.753, 20.446], [4.814, 2.271, 20.155], [9.903, 8.071, 16.254], [6.252, 2.264, 18.699], [8.817, 7.585, 22.18], [3.524, 9.338, 24.13], [8.817, 0.586, 22.181], [0.715, 2.342, 24.185], [4.562, 0.648, 16.403], [4.965, 6.109, 20.13], [1.073, 5.852, 18.157], [6.29, 0.593, 22.372], [3.564, 4.088, 22.174], [1.036, 4.09, 22.369], [4.817, 7.59, 23.759], [10.199, 5.856, 19.865], [7.405, 9.342, 22.665], [2.152, 2.342, 22.657], [8.826, 9.755, 16.155], [5.963, 2.341, 24.185], [3.353, 9.346, 16.359], [7.467, 0.549, 18.666], [10.198, 0.67, 18.444], [4.816, 0.59, 23.758], [10.069, 4.09, 23.763], [1.026, 9.416, 18.802], [2.375, 2.374, 20.495], [1.038, 7.59, 22.371], [6.29, 7.592, 22.374], [3.816, 4.204, 20.08], [4.817, 4.09, 23.758], [5.964, 5.84, 24.186], [9.022, 2.589, 15.981], [6.307, 9.378, 18.953], [7.407, 7.609, 18.607], [7.404, 2.342, 22.664], [3.522, 2.339, 24.128], [3.524, 5.842, 24.129], [0.717, 5.84, 24.184], [10.069, 7.59, 23.763], [5.506, 2.307, 16.886], [8.958, 7.509, 20.001], [3.566, 7.586, 22.172], [10.094, 9.327, 20.212], [7.625, 9.329, 20.535], [8.814, 4.089, 22.181], [7.404, 5.841, 22.666], [5.963, 9.343, 24.185], [3.696, 0.578, 20.112], [4.925, 7.915, 18.269], [2.122, 6.459, 16.474], [10.071, 0.852, 16.199], [0.575, 7.958, 14.592], [10.373, 3.985, 18.238], [2.508, 5.84, 20.538], [8.611, 7.417, 14.722], [2.247, 0.667, 18.678], [8.063, 3.398, 18.45], [10.23, 7.78, 18.249], [0.988, 10.454, 10.438], [9.855, 7.397, 13.196], [5.843, 7.265, 12.659], [4.898, 0.365, 18.433], [7.338, 5.334, 17.053], [2.016, 9.709, 14.56], [3.773, 7.427, 16.624], [8.89, 4.228, 16.912], [1.041, 2.009, 16.882], [10.262, 2.384, 20.207], [4.103, 3.218, 12.861], [10.032, 5.808, 16.645], [5.283, 0.92, 13.082], [1.153, 2.362, 18.788], [6.044, 6.002, 18.423], [6.794, 8.772, 14.551], [0.777, 9.603, 16.678]]}, "run_times": ["melt and quench of 2 cells with the learned potential PET-MAD, 64 runs (170 atoms): 2,797 to 6,468 s each on 4 vCPUs (AMD EPYC, Intel Xeon).", "r²SCAN relaxation in VASP, 127 runs (170 atoms): 1,144 to 11,300 s each on 16 vCPUs (AMD EPYC, Intel Xeon).", "HSE06 single point in VASP, 4 runs (170 atoms): 1,618 to 2,633 s each on 16 vCPUs (AMD EPYC)."]}